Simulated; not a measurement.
{"title": "First ligand exchange, on hydroxylated α-Al₂O₃(0001), with 15.3 bridging OH per nm²: Ta(NMe₂)₅ binds at O–H and loses NMe₂ as HNMe₂", "sort": "first ligand exchange", "process": "Steps of this sort occur in a precursor's half-cycle of atomic layer deposition. These molecules and this surface are one of many combinations that were calculated for comparison, and need not be a working process.", "equation": "O–H* + Ta(NMe₂)₅ → O–Ta(NMe₂)₄* + HNMe₂", "notation": "A star marks what is bound to the surface. NMe₂ is dimethylamido.", "surface": "hydroxylated α-Al₂O₃(0001), with 15.3 bridging OH per nm²", "molecules": ["Ta(NMe₂)₅, pentakis(dimethylamido)tantalum (PDMAT)", "HNMe₂, dimethylamine"], "series": [{"series": "on several surfaces: Ta(NMe₂)₅ binds at X–H and loses NMe₂ as HNMe₂", "what_changes": "the surface", "here": "hydroxylated α-Al₂O₃(0001), with 15.3 bridging OH per nm²"}, {"series": "on hydroxylated α-Al₂O₃(0001), with 15.3 bridging OH per nm²: TaL₅ binds at O–H and loses L as HL", "what_changes": "the ligand L", "here": "NMe₂"}, {"series": "on hydroxylated α-Al₂O₃(0001), with 15.3 bridging OH per nm²: a precursor of Ta binds at O–H and loses NMe₂ as HNMe₂", "what_changes": "the rest of the precursor", "here": "Ta(NMe₂)₅"}, {"series": "on hydroxylated α-Al₂O₃(0001), with 15.3 bridging OH per nm²: Ta(NMe₂)₅ loses one NMe₂ after another, the first as it arrives from the gas", "what_changes": "the number of ligands already lost", "here": 0}], "method": {"slab": "The slab was cut from the bulk crystal, with 4 Al–O₃–Al layers, of which the lowest is held. Each outer Al was replaced by three H. Its back is bare and relaxed. The cell has r²SCAN+rVV10's own lattice constants. For this record DFT relaxed all but the 35 held atoms of the slab's 154 (Al₄₉H₂₁O₈₄), in a periodic cell of 12.58 by 12.58 Å at 120° (1.37 nm²) that is 27.5 Å high.", "dft": "Plane-wave PAW DFT in our DFT code, with a cutoff of 540 eV (around which the plane waves fade out), the Γ point alone, Gaussian smearing of 0.01 eV and a dipole correction. Each gas is one molecule in a box, at the same cutoff. Structures were converged on r²SCAN+rVV10's own forces, to 0.03 eV/Å unless a doubt says otherwise, by our optimiser, in which a learned potential only chooses the next point. Each energy is then a single point with a search for lower electronic states, magnetic ones included. The values in HSE06-D3(BJ), rev-vdW-DF2, RPBE and ωB97M-V are such single points on r²SCAN+rVV10's structures, and not those methods' own minima or saddles. RPBE has no dispersion term, so can put a state that dispersion binds, as it does a large adsorbed molecule, far too high.", "search": "Paths were searched with the potential PET-MAD (PET-MAD-S 1.6, learned from r²SCAN without spin), with D3(BJ) added. From 28 choices of reacting atoms it relaxed 224 poses with the bonds half made, tried to climb from 32 of them to saddles, and drove the bonds from 20 other starts, and found 44 paths, repeats included. The choices were of these sorts: at an OH bonded to two Al, with that group's own hydrogen; at an OH bonded to two Al, with the proton of a neighbour, an OH bonded to two Al; at an OH bonded to two Al, with that group's own hydrogen, from a start that also touches an OH bonded to two Al. A second learned potential made 192 further searches for saddles and relaxed 200 poses of the adsorbed gas. 7 of the lowest paths were then tried in DFT. The record gives one that runs downhill from the gas if there is one, and otherwise the lowest, preferring those without side reactions. Each saddle has a negative curvature in DFT, and was followed down on both sides. A lower path, or another reaction altogether, may exist. Any barrier between the gas and the path's start wasn't searched for in DFT.", "zero_point_terms": "They are harmonic, from the vibrations of 15 atoms at and around the reacting bonds, with all the others held. Each is for r²SCAN+rVV10's own states, and needn't suit a method whose value is between others. None is given for a value whose free molecule isn't wholly among those atoms.", "warnings": "The optimiser's points go through the program's interface for dynamics, which can warn of a trajectory's energy whenever the search jumps to an unrelated structure. A real change of electronic state at a given structure shows against its single point, and is then listed as a doubt."}, "known_errors": ["This sort of step missed our check against measurements. Against 4 measured apparent activation energies, of silanes with silica's OH and of water with Al–CH₃, with zero-point terms added, r²SCAN+rVV10 was off by 0.27 eV on average (31% of their mean size), and too low in 2. On the same structures the error was 0.26 eV (30%) in HSE06-D3(BJ), 0.28 eV (33%) in rev-vdW-DF2, 0.48 eV (56%) in RPBE. Of 5 differences over 0.3 eV between those cases, r²SCAN+rVV10 had the right sign in 3, and was off by 0.45 eV (55%) on average. One reference was measured in supercritical CO₂, and one is our slope through two measured rates. No barrier of a metal precursor, or on a nitride, was checked. As a rough test of energies, one molecule's ligand exchanges in r²SCAN+rVV10 released this share of a whole cycle's measured heat, which includes the film's condensation: 72% for Al₂O₃.", "In 97 random steps of this kind, searched with one potential, a second search with twice the tries found a path more than 0.1 eV lower, or one with no barrier, in 16, where barriers averaged 0.9 eV. Three slower ones hadn't ended, and neither search can find a mechanism that wasn't among its routes.", "On our structures, mostly of non-metals, VASP's single points repeated 133 of r²SCAN+rVV10's barriers to 0.008 eV on average (1% of their mean size), and 159 reaction energies to 0.012 eV (1%). A finer k-mesh moved such values by under 0.01 eV on average (under 1%), and by 0.17 eV at most.", "Energies are electronic ones, extrapolated to no smearing, with no zero-point, thermal or entropy terms and no spin–orbit coupling. They hold for this slab and coverage, and the slab's size wasn't varied for this case."], "doubts": ["Some of these results are doubtful; see the notes after them."], "reacting_bonds": {"site_and_mechanism": "at an OH bonded to two Al, with the proton of a neighbour, an OH bonded to two Al", "bonds_to_form": ["H135–N157", "Ta155–O128"], "bonds_to_break": ["O114–H135"], "bonds_free_to_break_or_stay": ["Ta155–N157"]}, "outcome": "One saddle was found on the path.", "values": [{"quantity": "barrier", "definition": "The energy of the saddle less that of the adsorbed complex. The path itself starts 0.08 eV above the latter, and no barrier between those two was calculated.", "eV": {"r²SCAN+rVV10": 1.28, "HSE06-D3(BJ)": 1.37, "rev-vdW-DF2": 1.34, "RPBE": 2.57, "ωB97M-V": 1.32}, "agreement": "The slab's 4 methods with dispersion span 0.09 eV, or 7% of r²SCAN+rVV10's value.", "zero_point_term_to_add_eV": {"r²SCAN+rVV10": -0.15}}, {"quantity": "saddle's energy from the gas", "definition": "The energy of the saddle less that of the reactants apart. It's negative where the saddle lies below the gas's level.", "eV": {"r²SCAN+rVV10": 0.38, "HSE06-D3(BJ)": 0.34, "rev-vdW-DF2": 0.59, "RPBE": 3.13, "ωB97M-V": 0.34}, "agreement": "The slab's 4 methods with dispersion agree on the sign, and span 0.25 eV, or 66% of r²SCAN+rVV10's value. RPBE, without dispersion, has the same sign as r²SCAN+rVV10."}, {"quantity": "reverse barrier", "definition": "The energy of the saddle less that of the path's end.", "eV": {"r²SCAN+rVV10": 0.09, "HSE06-D3(BJ)": 0.11, "rev-vdW-DF2": 0.13, "RPBE": 0.27, "ωB97M-V": 0.16}, "agreement": "The slab's 4 methods with dispersion span 0.07 eV.", "zero_point_term_to_add_eV": {"r²SCAN+rVV10": -0.13}}, {"quantity": "largest rise", "definition": "Each method's own largest rise from one state to a later one, between the reactants and the products, among the states that it calculated. In r²SCAN+rVV10 it's from the adsorbed complex to the saddle.", "eV": {"r²SCAN+rVV10": 1.28, "HSE06-D3(BJ)": 1.37, "rev-vdW-DF2": 1.34, "RPBE": 3.13, "ωB97M-V": 1.32}, "agreement": "The slab's 4 methods with dispersion span 0.09 eV, or 7% of r²SCAN+rVV10's value.", "zero_point_term_to_add_eV": {"r²SCAN+rVV10": -0.15}}, {"quantity": "adsorption energy", "definition": "The energy of the adsorbed complex less that of the reactants apart. It's negative where the gas binds, before it reacts. Only places near the reacting sites were searched.", "eV": {"r²SCAN+rVV10": -0.9, "HSE06-D3(BJ)": -1.04, "rev-vdW-DF2": -0.75, "RPBE": 0.56, "ωB97M-V": -0.98}, "agreement": "The slab's 4 methods with dispersion agree on the sign, and span 0.29 eV, or 32% of r²SCAN+rVV10's value. RPBE, without dispersion, has the opposite sign to r²SCAN+rVV10."}, {"quantity": "reaction energy", "definition": "The energy of the products apart less that of the reactants apart. It's negative where the step releases energy. The surface after was relaxed from this path's end, and may not be in its lowest form.", "eV": {"r²SCAN+rVV10": -0.18, "HSE06-D3(BJ)": -0.42, "rev-vdW-DF2": -0.07, "RPBE": 1.35, "ωB97M-V": -0.28}, "agreement": "The slab's 4 methods with dispersion agree on the sign, and span 0.35 eV, or 194% of r²SCAN+rVV10's value. RPBE, without dispersion, has the opposite sign to r²SCAN+rVV10."}, {"quantity": "reaction energy to the lowest product found", "definition": "The same equation's energy, to the lowest product of a separate search over sites and conformers, which a learned potential proposed and DFT relaxed. No path to that product was calculated. This case's series take this value. Its route or site, before it relaxed: at an OH bonded to two Al, with that group's own hydrogen. In it O128 is bonded to Ta155 and Al109; Ta155 is bonded to O128, N184, N193, N175 and N166.", "eV": {"r²SCAN+rVV10": -0.92, "HSE06-D3(BJ)": -1.15, "rev-vdW-DF2": -0.75, "RPBE": 0.93, "ωB97M-V": -1.02}, "agreement": "The slab's 4 methods with dispersion agree on the sign, and span 0.40 eV, or 43% of r²SCAN+rVV10's value. RPBE, without dispersion, has the opposite sign to r²SCAN+rVV10."}, {"quantity": "reaction energy before anything leaves", "definition": "The energy of the path's end less that of the reactants apart.", "eV": {"r²SCAN+rVV10": 0.3, "HSE06-D3(BJ)": 0.23, "rev-vdW-DF2": 0.46, "RPBE": 2.86, "ωB97M-V": 0.18}, "agreement": "The slab's 4 methods with dispersion agree on the sign, and span 0.28 eV, or 93% of r²SCAN+rVV10's value. RPBE, without dispersion, has the same sign as r²SCAN+rVV10."}, {"quantity": "desorption energy of what leaves", "definition": "The energy of the products apart less that of the path's end. It includes the surface's relaxation afterwards, and no barrier to it was searched for.", "eV": {"r²SCAN+rVV10": -0.48, "HSE06-D3(BJ)": -0.65, "rev-vdW-DF2": -0.53, "RPBE": -1.51, "ωB97M-V": -0.47}, "agreement": "The slab's 4 methods with dispersion agree on the sign, and span 0.18 eV, or 38% of r²SCAN+rVV10's value. RPBE, without dispersion, has the same sign as r²SCAN+rVV10."}], "rate_constants": {"about": "log₁₀ of rates in s⁻¹ over one saddle at one site, by harmonic transition-state theory. Each takes its method's energies, and r²SCAN+rVV10's quantum vibrations of the atoms that the zero-point terms cover, with those under 50 cm⁻¹ raised to that. The spread is that of the methods with dispersion. It isn't the whole error, since tunnelling, other paths, anharmonic motion and the other atoms' entropy are left out. None is given where a barrier is too low for the theory, or from a molecule that the method binds by under 3kT. They haven't been checked against measurements, and aren't rates of growth or etching.", "tables": [{"of": "From the adsorbed complex over the saddle. The molecule can desorb instead, so this doesn't rank gases by how readily they react.", "rates": [{"celsius": 100, "log10_per_second": {"r²SCAN+rVV10": -2.4, "HSE06-D3(BJ)": -3.6, "rev-vdW-DF2": -3.1, "RPBE": null, "ωB97M-V": -2.9}, "spread_in_decades": 1.2}, {"celsius": 200, "log10_per_second": {"r²SCAN+rVV10": 0.9, "HSE06-D3(BJ)": 0.0, "rev-vdW-DF2": 0.3, "RPBE": null, "ωB97M-V": 0.5}, "spread_in_decades": 0.9}, {"celsius": 300, "log10_per_second": {"r²SCAN+rVV10": 3.1, "HSE06-D3(BJ)": 2.3, "rev-vdW-DF2": 2.6, "RPBE": null, "ωB97M-V": 2.7}, "spread_in_decades": 0.8}, {"celsius": 400, "log10_per_second": {"r²SCAN+rVV10": 4.6, "HSE06-D3(BJ)": 3.9, "rev-vdW-DF2": 4.2, "RPBE": null, "ωB97M-V": 4.3}, "spread_in_decades": 0.7}]}]}, "states": {"about": "All of these are r²SCAN+rVV10's, unless a key names another method. An atom's number is its place in the cell, and a bonded neighbour is any atom within about 1.3 times the sum of the covalent radii, which at a saddle can be a mere contact. Energies count from the surface before the step, with any arriving gas far away. An imaginary wavenumber is from DFT's curvature along a direction that the optimiser's model gave, so its size is a lower limit. Stiff vibrations are the harmonic ones above 1300 cm⁻¹, of the atoms around the reacting bonds alone. A slab's gap and edges are those of the whole thin slab at its k-points, surface states and underside included, so they aren't the material's own. Where a molecule has no bound empty level, its LUMO is a state of its box. The dipole is the whole cell's, and is positive where its positive end is on top.", "in_order": [{"state": "the surface before the step", "is": "a minimum", "lengths_Å": {"O114–H135": 0.96}, "stiff_vibrations_per_cm": [3614, 3837], "bonded_neighbours_Å": {"O114": "H135 0.96, Al110 1.83, Al100 1.94", "O128": "H151 0.97, Al109 1.82, Al100 1.93", "H135": "O114 0.96"}, "bader_charges_e": {"O114": -1.43, "O128": -1.5, "H135": 0.57}, "gap_eV": {"r²SCAN+rVV10": 5.0, "HSE06-D3(BJ)": 5.69}, "band_edges_from_the_vacuum_eV": {"r²SCAN+rVV10": {"highest_filled": -5.57, "lowest_empty": -0.57}, "HSE06-D3(BJ)": {"highest_filled": -6.32, "lowest_empty": -0.63}}, "dipole_e_Å": 0.84}, {"state": "the arriving gas", "is": "a molecule of TaC₁₀H₃₀N₅", "lengths_Å": {"Ta155–N157": 2.03}, "bonded_neighbours_Å": {"Ta155": "N184 1.98, N193 2.03, N157 2.03, N166 2.04, N175 2.04", "N157": "C158 1.44, C156 1.45, Ta155 2.03"}, "bader_charges_e": {"Ta155": 2.64, "N157": -1.22}, "homo_lumo_gap_eV": {"r²SCAN+rVV10": 3.62, "HSE06-D3(BJ)": 4.46}}, {"state": "the adsorbed complex", "is": "a minimum off the path, the lowest that was found with the gas whole, which may lie at another site", "energy_eV": -0.9, "lengths_Å": {"Ta155–N157": 2.03, "H180–H141": 1.96, "C176–H141": 2.45}, "stiff_vibrations_per_cm": [3608, 3817], "bonded_neighbours_Å": {"H141": "O121 0.96", "Ta155": "N184 1.97, N157 2.03, N193 2.03, N175 2.05, N166 2.05", "N157": "C158 1.44, C156 1.45, Ta155 2.03", "C176": "H181 1.09, H180 1.10, H182 1.10, N175 1.45", "H180": "C176 1.10"}, "bader_charges_e": {"H141": 0.57, "Ta155": 2.63, "N157": -1.22, "C176": 0.37, "H180": 0.01, "sum over the atoms from the gas": 0.01}, "gap_eV": {"r²SCAN+rVV10": 3.61, "HSE06-D3(BJ)": 4.28}, "dipole_e_Å": 0.93}, {"state": "the path's start", "is": "a minimum", "energy_eV": -0.81, "lengths_Å": {"H135–N157": 3.55, "Ta155–O128": 4.62, "O114–H135": 0.96, "Ta155–N157": 2.05}}, {"state": "the saddle", "is": "a saddle", "energy_eV": 0.38, "lengths_Å": {"H135–N157": 1.29, "Ta155–O128": 2.3, "O114–H135": 1.22, "Ta155–N157": 2.3}, "angles_deg": {"O114–H135–N157": 170, "Ta155–N157–H135": 110, "N157–Ta155–O128": 78}, "imaginary_wavenumber_per_cm": 721, "stiff_vibrations_per_cm": [1436, 1664, 3503], "bonded_neighbours_Å": {"O114": "H135 1.22, Al110 1.77, Al100 1.80", "O128": "H151 0.98, Al109 1.96, Ta155 2.30", "H135": "O114 1.22, N157 1.29", "Ta155": "N184 2.02, N175 2.06, N166 2.07, N193 2.07, N157 2.30, O128 2.30", "N157": "H135 1.29, C158 1.47, C156 1.47, Ta155 2.30"}, "bader_charges_e": {"O114": -1.57, "O128": -1.4, "H135": 0.56, "Ta155": 2.73, "N157": -1.2}, "gap_eV": {"r²SCAN+rVV10": 2.69, "HSE06-D3(BJ)": 3.59}, "dipole_e_Å": 0.64, "other_bonds_since_the_reactants": "Al100–O128 parted"}, {"state": "the path's end", "is": "a minimum", "energy_eV": 0.3, "lengths_Å": {"H135–N157": 1.07, "Ta155–O128": 2.22, "O114–H135": 1.57, "Ta155–N157": 2.4}, "stiff_vibrations_per_cm": [1375, 1637, 2527, 3498], "bonded_neighbours_Å": {"O114": "Al110 1.75, Al100 1.78", "O128": "H151 0.98, Al109 2.03, Ta155 2.22", "H135": "N157 1.07", "Ta155": "N184 2.03, N193 2.04, N175 2.06, N166 2.06, N157 2.40, O128 2.22", "N157": "H135 1.07, C158 1.48, C156 1.48, Ta155 2.40"}, "bader_charges_e": {"O114": -1.62, "O128": -1.38, "H135": 0.51, "Ta155": 2.72, "N157": -1.17}, "gap_eV": {"r²SCAN+rVV10": 2.76, "HSE06-D3(BJ)": 3.65}, "dipole_e_Å": 0.79, "other_bonds_since_the_reactants": "Al100–O128 parted"}, {"state": "the surface after the step", "is": "a minimum", "lengths_Å": {"Ta155–O128": 1.87}, "stiff_vibrations_per_cm": [3706], "bonded_neighbours_Å": {"O114": "H151 0.97, Al110 1.83, Al100 1.90", "O128": "Ta155 1.87, Al109 1.93", "Ta155": "O128 1.87, N184 1.99, N193 2.03, N166 2.11, N175 2.12"}, "bader_charges_e": {"O114": -1.47, "O128": -1.34, "Ta155": 2.7}, "gap_eV": {"r²SCAN+rVV10": 3.29, "HSE06-D3(BJ)": 4.19}, "band_edges_from_the_vacuum_eV": {"r²SCAN+rVV10": {"highest_filled": -4.41, "lowest_empty": -1.12}, "HSE06-D3(BJ)": {"highest_filled": -5.0, "lowest_empty": -0.82}}, "dipole_e_Å": 0.6, "other_bonds_since_the_reactants": "O114–H151 formed, and Al100–O128 and O128–H151 parted"}, {"state": "the leaving gas", "is": "a molecule of C₂H₇N", "lengths_Å": {"H135–N157": 1.01}, "stiff_vibrations_per_cm": [1477, 3516], "bonded_neighbours_Å": {"H135": "N157 1.01", "N157": "H135 1.01, C156 1.45, C158 1.45"}, "bader_charges_e": {"H135": 0.34, "N157": -1.03}, "homo_lumo_gap_eV": {"r²SCAN+rVV10": 5.15, "HSE06-D3(BJ)": 5.61}}]}, "structures": {"about": "Positions in Å of the reacting groups and the atoms that hold them, with the vacuum along +z. The slab is periodic in its plane, so two bonded atoms may be printed a cell apart. The minima and saddles are r²SCAN+rVV10's.", "the path's start": "Al100 1.80 5.18 11.39; Al109 3.55 3.09 11.71; Al110 2.71 7.78 11.73; O114 1.58 6.65 12.60; O128 3.15 4.59 12.65; H135 1.93 6.40 13.45; H151 3.98 5.09 12.66; Ta155 2.44 3.72 17.13; C156 -0.53 4.56 16.67; N157 0.87 4.88 16.48; C158 0.94 6.17 15.81; H159 -1.03 5.35 17.25; H160 -1.07 4.50 15.71; H161 -0.66 3.62 17.19; H162 1.96 6.42 15.54; H163 0.56 6.98 16.46; H164 0.31 6.19 14.91; C165 1.21 0.98 17.65; N166 1.21 2.13 16.77; C167 0.44 1.85 15.59; H168 0.19 0.72 17.96; H169 1.80 1.17 18.55; H170 1.63 0.08 17.16; H171 0.48 2.68 14.89; H172 -0.61 1.63 15.82; H173 0.82 0.97 15.05; C174 4.48 5.57 15.62; N175 3.67 5.30 16.79; C176 3.66 6.47 17.66; H177 4.45 4.72 14.94; H178 5.53 5.78 15.89; H179 4.12 6.45 15.07; H180 4.68 6.71 18.00; H181 3.04 6.29 18.54; H182 3.28 7.36 17.15; C183 1.24 4.02 19.88; N184 2.41 3.73 19.09; C185 3.57 3.44 19.92; H186 0.38 4.25 19.24; H187 1.41 4.89 20.54; H188 0.97 3.17 20.53; H189 3.38 2.58 20.57; H190 4.44 3.21 19.30; H191 3.82 4.29 20.56; C192 5.41 2.86 16.74; N193 4.01 2.54 16.52; C194 3.95 1.29 15.80; H195 5.53 3.79 17.28; H196 5.89 2.05 17.31; H197 5.97 2.94 15.79; H198 4.54 1.32 14.87; H199 4.37 0.46 16.39; H200 2.92 1.02 15.54", "the saddle": "Al100 1.69 5.25 11.28; Al109 3.60 3.11 11.83; Al110 2.69 7.71 11.79; O114 1.71 6.48 12.60; O128 3.48 4.31 13.37; H135 1.84 6.17 13.76; H151 4.31 4.80 13.19; Ta155 3.52 4.55 15.66; C156 0.47 5.76 15.45; N157 1.87 6.02 15.05; C158 2.09 7.45 15.34; H159 0.29 6.11 16.47; H160 -0.22 6.31 14.79; H161 0.22 4.71 15.41; H162 2.98 7.81 14.84; H163 2.14 7.64 16.41; H164 1.25 8.03 14.93; C165 2.30 2.20 17.18; N166 2.15 3.03 16.00; C167 1.04 2.52 15.24; H168 1.40 2.25 17.81; H169 3.15 2.51 17.79; H170 2.43 1.14 16.90; H171 0.92 3.03 14.29; H172 0.09 2.59 15.81; H173 1.16 1.44 15.03; C174 6.57 5.51 15.40; N175 5.16 5.80 15.62; C176 5.12 7.21 16.03; H177 6.73 4.49 15.06; H178 7.14 5.64 16.33; H179 6.98 6.23 14.68; H180 5.95 7.44 16.71; H181 4.19 7.45 16.54; H182 5.22 7.85 15.15; C183 2.01 5.07 18.29; N184 3.28 5.13 17.58; C185 4.26 5.65 18.51; H186 1.25 4.57 17.69; H187 1.65 6.08 18.54; H188 2.12 4.53 19.23; H189 4.36 4.98 19.37; H190 5.24 5.75 18.04; H191 3.96 6.63 18.90; C192 5.94 3.05 16.96; N193 4.92 3.04 15.92; C194 4.81 1.67 15.45; H195 6.07 4.04 17.39; H196 5.66 2.37 17.77; H197 6.92 2.71 16.58; H198 5.71 1.35 14.90; H199 4.69 0.97 16.29; H200 3.96 1.54 14.79", "the path's end": "Al100 1.68 5.26 11.26; Al109 3.60 3.10 11.83; Al110 2.67 7.68 11.80; O114 1.71 6.45 12.58; O128 3.53 4.26 13.50; H135 2.00 6.07 14.08; H151 4.33 4.78 13.28; Ta155 3.67 4.42 15.72; C156 0.61 5.81 15.54; N157 2.01 6.06 15.15; C158 2.25 7.49 15.42; H159 0.44 6.15 16.56; H160 -0.06 6.36 14.87; H161 0.36 4.75 15.49; H162 3.15 7.82 14.91; H163 2.33 7.67 16.50; H164 1.42 8.08 15.02; C165 2.33 2.11 17.19; N166 2.23 2.98 16.02; C167 1.10 2.54 15.24; H168 1.42 2.18 17.80; H169 3.18 2.38 17.81; H170 2.43 1.06 16.89; H171 1.01 3.08 14.31; H172 0.15 2.64 15.81; H173 1.17 1.47 15.00; C174 6.71 5.36 15.42; N175 5.32 5.67 15.68; C176 5.29 7.07 16.10; H177 6.85 4.35 15.04; H178 7.31 5.45 16.34; H179 7.12 6.10 14.71; H180 6.13 7.28 16.78; H181 4.37 7.32 16.61; H182 5.40 7.72 15.22; C183 2.14 4.99 18.34; N184 3.41 5.01 17.64; C185 4.41 5.52 18.57; H186 1.37 4.51 17.74; H187 1.80 6.01 18.59; H188 2.22 4.45 19.29; H189 4.48 4.85 19.44; H190 5.39 5.59 18.11; H191 4.13 6.51 18.96; C192 6.06 2.89 16.98; N193 5.02 2.91 15.97; C194 4.88 1.56 15.46; H195 6.21 3.87 17.42; H196 5.79 2.19 17.79; H197 7.02 2.54 16.57; H198 5.76 1.25 14.87; H199 4.77 0.83 16.28; H200 4.01 1.46 14.81"}, "notes_on_the_results": {"doubts": ["What leaves is still bonded at the path's end (Ta155–N157), yet its leaving costs little or nothing. The surface's rearrangement afterwards probably hides that cost, so the desorption energy and the largest rise may be far too low.", "By the surface after the step, O128–H151 parted too. The equation doesn't show that, and the energies include it."]}, "run_times": ["search for the step's paths with the learned potential PET-MAD and D3(BJ) (200 atoms): 10,504 s on 16 vCPUs (AMD EPYC).", "first guesses at the step's saddles with the learned potential PET-MAD and D3(BJ) (200 atoms): 1,450 s on 16 vCPUs (AMD EPYC).", "searches for saddles and their ends with a learned potential, and not DFT, 3 runs (200 atoms): 31 to 230 s each on one shared H100.", "turning groups about their bonds, with no energies: 5 s on 4 vCPUs (AMD EPYC).", "relaxations with a learned potential, and not DFT, 2 runs (190 to 200 atoms): 40 to 94 s each on one shared H100.", "checks of the proposed structures with the learned potential PET-MAD and D3(BJ), 2 runs (200 atoms): 138 to 690 s each on 8 vCPUs (AMD EPYC).", "r²SCAN+rVV10 relaxation in our DFT code, with the learned potential PET-MAD choosing the steps, 10 runs (154 to 200 atoms): 34 to 335 s each on 16 vCPUs (AMD EPYC, AMD EPYC 9755, Intel Xeon, Intel Xeon 6975P-C).", "r²SCAN+rVV10 single point in our DFT code, with a search for lower electronic states, 13 runs (154 to 200 atoms): 51 to 421 s each on 16 vCPUs (AMD EPYC, Intel Xeon).", "r²SCAN+rVV10 relaxation of a molecule in our DFT code, with the learned potential PET-MAD choosing the steps (46 atoms): 52 s on 16 vCPUs (AMD EPYC).", "r²SCAN+rVV10 single point of a molecule in our DFT code, with a search for lower electronic states (46 atoms): 48 s on 16 vCPUs (AMD EPYC).", "r²SCAN+rVV10 search for saddles and their ends in our DFT code, with the learned potential PET-MAD choosing the steps (200 atoms): 3,088 s on 16 vCPUs (AMD EPYC 9755).", "search for the lowest product with the learned potential PET-MAD and D3(BJ) (200 atoms): 1,454 s on 16 vCPUs (AMD EPYC).", "r²SCAN+rVV10 relaxation of a molecule in our DFT code, with the learned potential PET-MAD choosing the steps, 2 runs (10 atoms): 25 to 36 s each on 8 vCPUs (AMD EPYC, Intel Xeon).", "r²SCAN+rVV10 single point of a molecule in our DFT code, with a search for lower electronic states, 2 runs (10 atoms): 27 to 83 s each on 8 vCPUs (AMD EPYC, Intel Xeon).", "rev-vdW-DF2 single point in our DFT code, with a search for lower electronic states, 2 runs (154 to 190 atoms): 34 to 167 s each on 16 vCPUs (AMD EPYC, Intel Xeon).", "RPBE single point in our DFT code, with a search for lower electronic states, 2 runs (154 to 190 atoms): 23 to 50 s each on 16 vCPUs (AMD EPYC).", "HSE06-D3(BJ) single point in our DFT code, with a search for lower electronic states (190 atoms): 544 s on 16 vCPUs (Intel Xeon).", "ωB97M-V single point in our DFT code, with a search for lower electronic states (190 atoms): 949 s on 16 vCPUs (Intel Xeon).", "rev-vdW-DF2 single point of a molecule in our DFT code, with a search for lower electronic states (46 atoms): 31 s on 16 vCPUs (AMD EPYC).", "RPBE single point of a molecule in our DFT code, with a search for lower electronic states (46 atoms): 21 s on 16 vCPUs (AMD EPYC).", "HSE06-D3(BJ) single point of a molecule in our DFT code, with a search for lower electronic states (46 atoms): 11 s on one H200.", "ωB97M-V single point of a molecule in our DFT code, with a search for lower electronic states (46 atoms): 20 s on one H200.", "rev-vdW-DF2 single point of a molecule in our DFT code, with a search for lower electronic states (10 atoms): 12 s on 8 vCPUs (AMD EPYC).", "RPBE single point of a molecule in our DFT code, with a search for lower electronic states (10 atoms): 9 s on 8 vCPUs (AMD EPYC).", "HSE06-D3(BJ) single point of a molecule in our DFT code, with a search for lower electronic states (10 atoms): 18 s on 8 vCPUs (AMD EPYC).", "ωB97M-V single point of a molecule in our DFT code, with a search for lower electronic states (10 atoms): 59 s on 8 vCPUs (AMD EPYC).", "HSE06-D3(BJ) single point in our DFT code, with a search for lower electronic states (154 atoms): 17 s on one H200.", "ωB97M-V single point in our DFT code, with a search for lower electronic states (154 atoms): 31 s on one H200.", "rev-vdW-DF2 single points on 4 structures in our DFT code, with a search for lower electronic states (200 atoms): 318 s on 16 vCPUs (Intel Xeon).", "RPBE single points on 4 structures in our DFT code, with a search for lower electronic states (200 atoms): 218 s on 16 vCPUs (Intel Xeon).", "HSE06-D3(BJ) single points on 4 structures in our DFT code, with a search for lower electronic states (200 atoms): 1,465 s on 16 vCPUs (Intel Xeon).", "ωB97M-V single points on 4 structures in our DFT code, with a search for lower electronic states (200 atoms): 5,613 s on 16 vCPUs (Intel Xeon).", "r²SCAN+rVV10 force constants by finite differences in our DFT code, 6 runs (46 to 200 atoms): 368 to 1,602 s each on 16 vCPUs (AMD EPYC, Intel Xeon).", "r²SCAN+rVV10 force constants by finite differences in our DFT code (10 atoms): 112 s on 8 vCPUs (Intel Xeon)."]}